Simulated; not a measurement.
{"formula": "Ba3As4", "space_group": "Fdd2", "property": "band gap under pressure", "method": {"name": "r²SCAN+rVV10, from cells of slightly less and more volume with the shape and atoms relaxed, at 0 K", "program": "dft", "known_error": "In our tests of r²SCAN on nine mostly stiff crystals without moments, the gap's dE/d ln V was on average 1.0 eV from the measured one and its dE/dP 7 meV per GPa, though a soft crystal's error per GPa can be many times that."}, "caution": "Some of these results are doubtful; see the notes after them.", "values": {"gap_slope_with_pressure_meV_per_GPa": -25.0, "gap_slope_with_log_volume_eV": 0.93, "least_direct_gap_slope_with_log_volume_eV": 0.93, "hydrostatic_bulk_modulus_GPa": 37.1}, "structure": {"cell": {"a": 15.421, "b": 18.823, "c": 6.309}, "sites": [["Ba", "8a", 0, 0, 0], ["Ba", "16b", -0.001, 0.1675, 0.4907], ["As", "16b", 0.083, 0.0002, 0.4967], ["As", "16b", 0.0901, 0.3288, 0.498]], "relaxed_in": "r²SCAN+rVV10", "starting_structure": "a calculated one, made by putting other elements into a structure from the Materials Project or the Crystallography Open Database and relaxing it with the learned potential PET-OMat"}, "ground_state": {"method": "r²SCAN+rVV10", "program": "dft", "energy_above_hull_meV_per_atom": 0, "band_gap_eV": 0.62, "magnetic_order": "none"}, "notes_on_the_results": {"notes": ["With 2% less and more volume (steps of 0.02 in ln V), and the shape and atoms relaxed, the pressure changes by +0.78 and −0.71 GPa, which is a bulk modulus of 37.1 GPa. Each 1% of volume changes a by 0.37%, b by 0.33% and c by 0.30%.", "The r²SCAN+rVV10 gap changes by −19 meV when squeezed and by +18 meV when stretched, so dE/d ln V is 0.93 eV and dE/dP is −25.0 meV per GPa.", "The gap stays direct, so the least direct gap has nearly the same slope.", "A slope of under 1 eV in the volume is within the method's error, so even its sign is unsure.", "The remaining notes are on the crystal's structure and ground state.", "At its size, the gap in r²SCAN+rVV10 is typically 20 to 40% too narrow, by our tests, and can be under half the real one."]}, "run_times": {"this_property": ["r²SCAN+rVV10 relaxation in a fixed cell, 6 runs (14 atoms, 81 k-points): from 19 s (3 steps) to 32 s (5 steps) on 16 vCPUs (AMD EPYC), summing to 2.5 min.", "r²SCAN+rVV10 single point with band energies, 3 runs (14 atoms, 48 k-points): from 11 s (bands at 24 k-points) to 20 s (bands at 36 k-points) on 16 vCPUs (AMD EPYC), summing to 46 s.", "Together these used 53 vCPU-minutes."]}}